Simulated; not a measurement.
{"formula": "BaSrTcO4", "space_group": "I4mm", "property": "effective masses", "method": {"name": "r²SCAN without spin–orbit coupling or phonons, as the bare bands' conductivity masses, averaged over each edge's carriers at 300 K", "program": "The DFT code and BoltzTraP2 26.3.1", "known_error": "We have no test on magnets, whose masses depend strongly on the functional."}, "notes": ["A carrier's mass is the harmonic mean over directions.", "The distance to the next band is the least at one k-point, among the states within 0.1 eV of the edge.", "The masses are averaged over magnetic domains.", "The moments are held in their order, which a real crystal may have lost at 300 K. Another order, even of nearly the same energy, can halve or double a heavy mass.", "Values are capped at 50 mₑ. A heavier mass is only rough, and the interpolation's noise can make it far too light.", "The remaining notes are on the crystal's structure and ground state.", "r²SCAN can choose the wrong magnetic order, or give one to a crystal that really has none."], "caution": "Some of these results are doubtful; see the notes after them.", "structure": {"cell": {"a": 3.978, "c": 13.055}, "sites": [["Ba", "2a", 0, 0, 0], ["Sr", "2a", 0, 0, 0.2912], ["Tc", "2a", 0, 0, 0.6494], ["O", "2a", 0, 0, 0.4892], ["O", "2a", 0, 0, 0.8042], ["O", "4b", 0, 0.5, 0.153]], "relaxed_in": "r²SCAN", "starting_structure": "a calculated one from the Alexandria database"}, "values": {"electron_mass_mₑ": 1.4, "electron_masses_by_direction_mₑ": {"in the ab plane": 1.4, "along c": 1.3}, "electron_density_of_states_mass_mₑ": 1.3, "effective_density_of_conduction_states_at_300_K_per_cm3": 3.7e+19, "distance_to_the_next_conduction_band_of_its_spin_eV": 0.07, "hole_mass_mₑ": 1.8, "hole_masses_by_direction_mₑ": {"in the ab plane": 1.2, "along c": "over 50"}, "hole_density_of_states_mass_mₑ": 3.9, "effective_density_of_valence_states_at_300_K_per_cm3": 1.9e+20, "distance_to_the_next_valence_band_of_its_spin_eV": 0.33}, "ground_state": {"method": "r²SCAN", "program": "dft", "energy_above_hull_meV_per_atom": 13, "magnetic_order": "antiferromagnetic"}, "notes_on_the_results": {"notes": ["Holes: 1.20 mₑ in the ab plane and 1000 along c, with a harmonic mean of 1.79. Their density-of-states mass, with all bands and valleys, is 3.89 mₑ. At the edge's own wavevector, the next band of its spin lies 0.48 eV lower. Among the states within 0.1 eV of the edge, that vertical distance falls to about 0.33 eV.", "The gap of these bands, 1.55 eV, is well under HSE06's, 2.85, so their edges may be other states than the real ones, or have other shapes.", "The magnetic cell is twice as large as the crystal's primitive cell. That folds the bands, so the next band can be the same one, brought from another wavevector.", "The remaining notes are on the crystal's structure and ground state.", "Without a U, the gap in r²SCAN of a compound with moments on an open d shell can be several times too narrow."]}, "run_times": {"this_property": ["r²SCAN single point with band energies, 5 runs (14 atoms, 200 k-points, spin-polarised): from 20 s (bands at 253 k-points) to 58 s (bands at 285 k-points) on 16 vCPUs, summing to 3.6 min.", "BoltzTraP2, band interpolation and Boltzmann transport (14 atoms, 12 bands, 556 irreducible k-points): 7 s on 4 vCPUs (AMD EPYC).", "Together these used 58 vCPU-minutes."]}}